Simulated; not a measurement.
{"formula": "Cu12Sb4S13", "space_group": "I-43m", "property": "relaxed structure and ground state", "method": {"name": "optB88-vdW", "program": "VASP 6.6.1", "in_general": "The crystal is relaxed with density functional theory in VASP, a plane-wave PAW code, using optB88-vdW, a nonlocal van der Waals functional, with spin. DFT starts from a learned potential's guess (PET-MAD or PET-OMat) where that lies near the starting structure, and from the starting structure too where the guess goes far. A few collinear magnetic orders are tried wherever a moment survives, and the relaxation keeps the starting symmetry unless such an order lowers it. All this is at 0 K, for perfectly ordered crystals, without zero-point energy, spin–orbit coupling or a Hubbard U. VASP gives the energies, forces and stresses, and our own optimiser moves the atoms and the cell, with the stress corrected for the finite cutoff."}, "structure": {"cell": {"a": 10.394}, "sites": [["Cu", "12d", 0.25, 0.5, 0], ["Cu", "12e", 0.2225, 0, 0], ["Sb", "8c", 0.2271, 0.2271, 0.2271], ["S", "2a", 0, 0, 0], ["S", "24g", 0.1165, 0.1165, 0.6348]], "relaxed_in": "optB88-vdW", "starting_structure": "a measured one from the Crystallography Open Database", "before_relaxation": {"space_group": "I-43m", "cell": {"a": 10.329}, "sites": [["Cu", "12d", 0.25, 0.5, 0], ["Cu", "12e", 0.2178, 0, 0], ["Sb", "8c", 0.2313, 0.2313, 0.2313], ["S", "2a", 0, 0, 0], ["S", "24g", 0.116, 0.116, 0.6369]]}}, "values": {"volume_Å3_per_atom": 19.36, "density_g_per_cm3": 4.93, "formation_energy_eV_per_atom": -0.285, "band_gap_eV": 0.0, "magnetic_order": "none"}, "measured": ["Measured at 295 K: a = 10.329 Å (Pfitzner et al., Acta Crystallographica B, 1997; COD 2101864). The relaxed volume is 1.9% larger. In the measured cell, the relaxed fractional coordinates put every atom within 0.08 Å of its measured place."], "notes_on_the_results": {"notes": ["Relaxed Cu₁₂Sb₄S₁₃: space group I-43m, 29 atoms in the primitive cell, 19.36 Å³ per atom, 4.93 g/cm³", "Neighbours: Cu1 has 4 S at 2.31 Å [CuS₄ tetrahedron]. Cu2 has 3 S (2 at 2.26 and 1 at 2.31 Å) [distorted CuS₃ trigonal plane]. Sb has 3 S at 2.49 Å [SbS₃ trigonal pyramid]. S1 has 6 Cu at 2.31 Å. S2 has 3 Cu (1 at 2.26 and 2 at 2.31 Å) and 1 Sb at 2.49 Å. The shortest Cu–Cu distance is 3.27 Å and Cu–Sb 3.34 Å.", "Formation energy: −0.285 eV per atom, from fcc Cu (space group Fm-3m), rhombohedral Sb (space group R-3m) and orthorhombic S₈ (space group Fddd).", "Magnetism: no moments. No lower state came from starting with parallel spins.", "Band gap (optB88-vdW): none, so it is a metal. Its Fermi level lies less than 0.1 eV below a gap of about 1.1 eV, with 2 holes between them for every 29 atoms. The density of states at the Fermi level, averaged over about 0.1 eV, is 0.88 per eV per atom."]}, "run_times": {"this_calculation": ["VASP, optB88-vdW single point, 4 runs (29 atoms): from 62 s (2×2×2 k-mesh, spin-polarised, light settings) to 3.0 min (5×5×5 k-mesh) on 32 vCPUs, summing to 8.9 min.", "The learned potential PET-OMat, finite-difference Hessian to precondition DFT's relaxation (29 atoms): 6 s on 4 vCPUs (Intel Xeon).", "VASP, optB88-vdW relaxation (29 atoms, 32 k-points, 3 steps): 5.5 min on 32 vCPUs (Intel Xeon).", "VASP, optB88-vdW single point with band energies (29 atoms, 5×5×5 k-mesh, bands at 19 k-points): 6.7 min on 32 vCPUs (AMD EPYC).", "Together these used 11 vCPU-hours."]}}